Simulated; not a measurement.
{"formula": "Zr3Fe2Pd", "space_group": "P4/mmm", "property": "relaxed structure and formation energy", "method": {"name": "r²SCAN", "program": "dft", "known_error": "On magnetic metals in our tests, it missed measured formation enthalpies by 0.08 eV per atom and volumes by 2% on average. Its competing phases and elements may have used any of our builds. Put on one zero, their energies agreed within 0.13 meV per atom in nine of ten, but about one magnetic run in fifty ended in another state."}, "notes": ["A learned potential took the relaxation's first steps, and DFT finished it. No distortion of lower symmetry was looked for, except any that an order of spins or orbitals brings, so the crystal may be unstable against one.", "The hull is built from a list of measured and predicted phases of these elements, in the same method. Most of those were relaxed by a learned potential and then loosely by DFT, which in a few left the potential's cell as it was.", "In our tests the cohesive energies of 22 transition metals missed by 0.4 eV per atom on average, and a compound carries its elements' errors in proportion.", "The states at the Fermi level are averaged over about 0.1 eV.", "A label such as Zr1 counts that element's sites, in the structure's order.", "The formation energy is relative to ω-Zr (lower in r²SCAN than its usual form), ferromagnetic bcc Fe and fcc Pd (ferromagnetic in r²SCAN, unlike the real metal; the moments lower that metal by about 10 meV per Pd atom).", "Our list of phases has no other structure of this formula, so none was compared.", "r²SCAN puts the magnetic metals Cr, Fe and Co too low in energy beside many of their compounds, so one that has been made can seem unstable, most of all where that element is among its competing phases. In our tests, the formation energies of CoSb, Co₂P, Zr₂Co, HfCo₂, FeGe, FeSi and Cr₃Si lay about 0.1 to 0.2 eV per atom above measured ones, but those of Pt's alloys with Cr or Fe (CrPt₃, FePt, FePt₃ and Fe₃Pt) lay about as far below.", "r²SCAN can give a metal moments that are too large, or that the real one lacks, and can choose the wrong order."], "structure": {"cell": {"a": 3.238, "c": 9.882}, "sites": [["Zr", "1a", 0, 0, 0], ["Zr", "2g", 0, 0, 0.3199], ["Fe", "2h", 0.5, 0.5, 0.1684], ["Pd", "1d", 0.5, 0.5, 0.5]], "relaxed_in": "r²SCAN", "before_relaxation": {"source": "a calculated one from the Alexandria database", "space_group": "P4/mmm", "cell": {"a": 3.191, "c": 10.055}, "sites": [["Zr", "1a", 0, 0, 0], ["Zr", "2g", 0, 0, 0.315], ["Fe", "2h", 0.5, 0.5, 0.1616], ["Pd", "1d", 0.5, 0.5, 0.5]]}}, "values": {"formation_energy_eV_per_atom": -0.259, "energy_above_hull_meV_per_atom": 86, "cohesive_energy_eV_per_atom": 5.34, "band_gap_eV": 0.0, "states_at_fermi_level_per_eV_per_atom": 0.59, "unenhanced_sommerfeld_coefficient_mJ_per_K2_per_mol_of_atoms": 1.4, "density_g_per_cm3": 7.88, "volume_Å3_per_atom": 17.27, "magnetic_order": "antiferromagnetic", "kind_of_order_is_decided_in_this_method": true, "net_moment_μB_per_formula_unit": 0.0, "dimensions_of_bonding": 3, "is_polar": false, "nearest_neighbours_Å": {"Zr–Fe": 2.74, "Zr–Pd": 2.9}, "neighbours": {"Zr1": "8 Fe at 2.83 Å and 6 Zr (2 at 3.16 and 4 at 3.24 Å)", "Zr2": "4 Fe at 2.74 Å, 4 Pd at 2.90 Å and 6 Zr (1 at 3.16, 4 at 3.24 and 1 at 3.56 Å)", "Fe": "8 Zr (4 at 2.74 and 4 at 2.83 Å), 5 Fe (4 at 3.24 and 1 at 3.33 Å) and 1 Pd at 3.28 Å", "Pd": "8 Zr at 2.90 Å, 4 Pd at 3.24 Å and 2 Fe at 3.28 Å"}, "lowest_mixture_of_other_formulas": [{"formula": "ZrFe2", "space_group": "Fd-3m", "share_of_atoms": 0.5, "formation_energy_eV_per_atom": -0.199, "structure_is_from": "the Materials Project"}, {"formula": "Zr2Pd", "space_group": "I4/mmm", "share_of_atoms": 0.5, "formation_energy_eV_per_atom": -0.49, "structure_is_from": "the Materials Project"}], "energy_above_that_mixture_meV_per_atom": 86}, "run_times": {"relaxation_and_ground_state": ["The learned potential PET-OMat, first guess at the structure, which DFT may not use (6 atoms): 12 s on 4 vCPUs (AMD EPYC).", "r²SCAN single point, 4 runs (6 atoms, spin-polarised): from 22 s (100 k-points) to 30 s (400 k-points, light settings) on 4 vCPUs (AMD EPYC), summing to 1.9 min.", "r²SCAN relaxation, 3 runs (spin-polarised): from 14 s (6 atoms, 392 k-points, 7 steps) to 25 s (12 atoms, 192 k-points, 5 steps) on 16 vCPUs (AMD EPYC), summing to 58 s.", "r²SCAN single point, 17 runs: from 6 s (6 atoms, 432 k-points, light settings) to 56 s (12 atoms, 216 k-points, spin-polarised, light settings) on 4 vCPUs (AMD EPYC), summing to 7.3 min.", "r²SCAN single point, 7 runs (spin-polarised): from 11 s (12 atoms, 216 k-points, light settings) to 28 s (24 atoms, 128 k-points, light settings) on 16 vCPUs (AMD EPYC), summing to 1.8 min.", "r²SCAN single point with band energies (12 atoms, 484 k-points, bands at 126 k-points, spin-polarised): 35 s on 16 vCPUs (AMD EPYC).", "Together these used 90 vCPU-minutes."]}}